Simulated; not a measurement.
{"formula": "SrAlO(BO3)", "space_group": "Pccn", "property": "electric field gradients and quadrupole couplings", "method": {"name": "r²SCAN", "program": "dft", "known_error": "In our tests on 74 crystals, 83 quadrupole couplings of various elements lay typically 10% from the measured ones, and within 25% four times in five, though small ones can be far off."}, "notes": ["The gradients are for atoms at rest. Vzz is the tensor's principal value of largest size. A coupling is the size of eQVzz/h, for the isotope's tabulated quadrupole moment Q (Stone, IAEA, INDC(NDS)-0833, 2021). A site's number counts its element's sites in the structure's order.", "The remaining notes are on the crystal's structure and ground state.", "The gap in r²SCAN is typically 20 to 30% too narrow, by our tests."], "caution": "The crystal's structure or ground state is in some doubt; see the notes after the results.", "values": {"sites": {"Sr": {"Vzz_1e21_V_per_m2": 9.69, "asymmetry": 0.21, "isotope": "87Sr", "quadrupole_coupling_size_MHz": 71.4, "highest_NQR_line_MHz": 11.9}, "Al": {"Vzz_1e21_V_per_m2": -2.53, "asymmetry": 0.42, "Vzz_axis": "at 29° to its shortest bond (to O)", "isotope": "27Al", "quadrupole_coupling_size_MHz": 8.96, "highest_NQR_line_MHz": 2.6}, "B": {"Vzz_1e21_V_per_m2": 2.61, "asymmetry": 0.19, "isotope": "11B", "quadrupole_coupling_size_MHz": 2.57, "highest_NQR_line_MHz": 1.29}, "O1": {"Vzz_1e21_V_per_m2": 6.43, "asymmetry": 0.57, "isotope": "17O", "quadrupole_coupling_size_MHz": 3.98, "highest_NQR_line_MHz": 1.13}, "O2": {"Vzz_1e21_V_per_m2": -6.28, "asymmetry": 0.37, "isotope": "17O", "quadrupole_coupling_size_MHz": 3.89, "highest_NQR_line_MHz": 1.14}, "O3": {"Vzz_1e21_V_per_m2": 3.88, "asymmetry": 0.68, "isotope": "17O", "quadrupole_coupling_size_MHz": 2.4, "highest_NQR_line_MHz": 0.669}, "O4": {"Vzz_1e21_V_per_m2": 6.67, "asymmetry": 0.78, "isotope": "17O", "quadrupole_coupling_size_MHz": 4.13, "highest_NQR_line_MHz": 1.13}}}, "structure": {"cell": {"a": 8.894, "b": 14.256, "c": 5.799}, "sites": [["Sr", "8e", 0.081, 0.1508, 0.2102], ["Al", "8e", 0.2091, 0.5712, 0.6282], ["B", "8e", 0.0977, 0.0873, 0.7136], ["O", "8e", 0.0262, 0.5384, 0.7188], ["O", "8e", 0.1164, 0.1801, 0.7629], ["O", "8e", 0.1965, 0.6244, 0.3571], ["O", "8e", 0.2093, 0.0429, 0.5856]], "relaxed_in": "r²SCAN", "starting_structure": "a calculated one from the Materials Project"}, "ground_state": {"method": "r²SCAN", "program": "dft", "energy_above_hull_meV_per_atom": 70, "magnetic_order": "none"}, "notes_on_the_results": {"notes": ["By Löwdin's projections, Al's p orbital along the axis of Vzz holds 0.40 electrons, and the two across it 0.38 each on average. These counts move charge from anions to cations, so they compare only between sites with like neighbours, and to about 0.03 electron. In our tests an imbalance of under 0.2 electron followed the gradient poorly.", "The remaining notes are on the crystal's structure and ground state.", "The crystal's relaxation moved far from the starting structure.", "Another structure of this formula, one from OQMD in space group Pccn too but with its atoms arranged differently, lies 69 meV per atom below the crystal."]}, "run_times": {"this_property": ["r²SCAN single point with electric field gradients (56 atoms, 60 k-points): 19 s on 16 vCPUs (AMD EPYC).", "r²SCAN single point (56 atoms, 60 k-points): 32 s on 16 vCPUs (AMD EPYC).", "Together these used 14 vCPU-minutes."]}}